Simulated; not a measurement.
{"formula": "ZrFe6P4", "space_group": "P-6m2", "property": "surface energy and work function", "of": {"face": "(0 0 0 1)", "terminations": ["Fe3P3, with ZrFe3P at 1.77 Å beneath it as cut", "ZrFe3P, with Fe3P3 at 1.77 Å beneath it as cut"]}, "method": {"name": "r²SCAN on a slab", "program": "dft", "known_error": "In our r²SCAN tests on four faces of Fe and Ni, work functions were 0.25 to 1.0 eV too low, and Fe's mean surface energy matched measurement; other magnets' are untested."}, "notes": ["The slab was started in the crystal's magnetic order, and no other was tried at the face.", "The surface stress is rough: in our test on one face of a metal, it went from 0.8 to 1.9 N/m with the mesh and the thickness.", "The moments are sizes, for each element's outermost atoms, however deep those lie. Each is within a sphere whose radius is about 0.4 of its atom's shortest bond, so a change in that bond at the face changes the value by that alone.", "The slab's two sides differ, so its energy and stress are their means, and any pair of numbers is in the order of the terminations.", "The slab is bare and stoichiometric. A learned potential (PET-OMat) chose its cut and starting positions, from which r²SCAN relaxed it, with its middle held. A reconstruction may have been missed, and no other thickness was tried.", "The remaining notes are on the crystal's structure and ground state.", "r²SCAN puts the magnetic metals Cr, Fe and Co too low in energy beside many of their compounds, so one that has been made can seem unstable, most of all where that element is among its competing phases.", "r²SCAN can give a metal moments that are too large, or that the real one lacks, and can choose the wrong order."], "caution": "The crystal's structure or ground state is in some doubt; see the notes after the results.", "structure": {"cell": {"a": 6.533, "c": 3.547}, "sites": [["Zr", "1a", 0, 0, 0], ["Fe", "3j", 0.5407, 0.4593, 0], ["Fe", "3k", 0.2025, 0.7975, 0.5], ["P", "1c", "1/3", "2/3", 0], ["P", "3k", 0.8171, 0.1829, 0.5]], "relaxed_in": "r²SCAN", "starting_structure": "a guess, made by putting other elements into another crystal's structure, and relaxing or resizing it with learned potentials", "slab": {"atoms": 44, "thickness_A": 14.2, "surface_cell": {"a": 6.53, "b": 6.53, "gamma": 120.0}}}, "values": {"mean_surface_energy_J_per_m2": 2.27, "work_function_eV": [4.98, 4.16], "mean_tensile_surface_stress_averaged_over_directions_N_per_m": -1.2, "outer_atoms_move_out_from_slab_middle_A": [{"Fe": -0.09, "P": 0.12}, {"P": 0.23, "Fe": -0.15, "Zr": -0.1}], "moment_within_spheres_of_topmost_atoms_μB": [{"Fe": 2.29}, {"Fe": 2.57}], "their_moment_within_spheres_in_the_crystal_μB": [{"Fe": 1.2}, {"Fe": 2.1}]}, "ground_state": {"method": "r²SCAN", "program": "dft", "energy_above_hull_meV_per_atom": 45, "magnetic_order": "antiferromagnetic"}, "notes_on_the_results": {"notes": ["The cut breaks 24.4 Fe–P (2.32 to 2.39 Å), 16.2 Fe–Fe (2.72 Å), 8.1 Zr–Fe (2.88 Å), 8.1 Zr–P (2.71 Å) and 2.7 Zr–Zr (3.55 Å) bonds per nm², for the two new faces together.", "Another cut of this face gives 2.25 J/m², as the mean of its two sides.", "The remaining notes are on the crystal's structure and ground state.", "In its magnetic order, a distortion shifts atoms by up to 0.03 Å, which is averaged out in the structure that is given."]}, "run_times": {"this_property": ["The learned potential PET-OMat, first guess at the structure, which DFT may not use (22 atoms): 12 s on 4 vCPUs (Intel Xeon).", "The learned potential PET-OMat, screening and relaxations of candidate slabs, 4 runs: from 52 s (at most 96 atoms, 1 face) to 2.4 min (at most 96 atoms, 5 faces) on 16 vCPUs (AMD EPYC), summing to 7.0 min.", "r²SCAN relaxation in a fixed cell, 5 runs (spin-polarised, cell with vacuum): from 2.4 min (44 atoms, 36 k-points, 9 steps) to 17 min (88 atoms, 18 k-points, 12 steps) on 16 vCPUs, summing to 34 min.", "r²SCAN single point, 9 runs (spin-polarised): from 55 s (22 atoms, 810 k-points) to 15 min (22 atoms, 1,215 k-points) on 16 vCPUs (AMD EPYC), summing to 45 min.", "Together these used 23 vCPU-hours.", "These runs were for 5 cuts of its faces together."]}}